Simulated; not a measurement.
{"formula": "Sr2ZnPdO5", "space_group": "Cmc2_1", "property": "point defect", "of": {"defect": "La on Sr's site", "site": ["Sr", "4a", 0, 0.1297, 0.3717]}, "method": {"name": "r²SCAN supercell at one k-point, searched from several starting structures in PBEsol, corrected for its size, and set against HSE06's band edges", "program": "VASP 6.6.1, with our DFT code for the band edges and the permittivity, and pydefect 0.10.1 for the correction"}, "notes": ["Charges from +1 to −1 were calculated, in a supercell of 90 atoms whose images lie 10.3 Å apart. There, at one mean-value k-point, away from Γ, VASP relaxed eleven defect structures with PBEsol, and then, with r²SCAN, the best at each charge that the defect held. A relaxation stops, often at its first step in the second functional, once it is predicted to gain under 4 meV more in the first or 8 meV in the second, and that gain is counted. One that runs out of steps may have up to 50 meV left. The size correction (after Kumagai and Oba) uses a static permittivity of 12.5 to 17.6 by axis. Of two sites it is on the one that is lowest at a charge of +1, by 0.22 eV in PBEsol. Its other charges were started only there, and on another site its levels may differ.", "Only the nearest neighbours are listed, so longer bonds may be left out.", "The remaining notes are on the crystal's structure and ground state.", "The gap of an oxide of Zn, Cd, In or tetravalent Sn in r²SCAN is often half the real one."], "caution": "Some of these results are doubtful; see the notes after them.", "structure": {"cell": {"a": 3.28, "b": 14.184, "c": 10.296}, "sites": [["Sr", "4a", 0, 0.0998, 0], ["Sr", "4a", 0, 0.1297, 0.3717], ["Zn", "4a", 0, 0.4496, 0.2193], ["Pd", "4a", 0, 0.2174, 0.6521], ["O", "4a", 0, 0.0723, 0.6232], ["O", "4a", 0, 0.2745, 0.0289], ["O", "4a", 0, 0.2989, 0.2735], ["O", "4a", 0, 0.358, 0.678], ["O", "4a", 0, 0.4989, 0.3881]], "relaxed_in": "r²SCAN", "starting_structure": "a calculated one from the Alexandria database"}, "values": {"host_band_gap_eV": 1.92, "stable_charges": [1, 0], "further_charges_may_be_stable": true, "transition_levels": [{"charges": "+1/0", "above_valence_band_eV": null, "below_conduction_band_eV": null}], "formation_energy_with_fermi_level_at_valence_band_top_eV": {"+1": -1.2, "0": null}, "formation_energy_with_fermi_level_in_mid_gap_eV": -0.24, "growth_for_these_energies": {"chemical_potentials_from_elements_at_0_K_eV": {"La": -9.02, "Sr": -6.02}, "in_equilibrium_with": ["the phases into which the crystal would decompose, in its place", "solid ZnO from the Materials Project", "solid Sr₂Pd₃O₈ from Alexandria", "solid Sr₃ZnPdO₆ (structure by analogy)", "solid SrPd₃O₄ from the Materials Project", "solid La₂ZnPdO₆ from Alexandria"]}, "unpaired_electrons": {"+1": 0, "0": 1}}, "ground_state": {"method": "r²SCAN", "program": "our DFT code", "energy_above_hull_meV_per_atom": 63, "magnetic_order": "none"}, "notes_on_the_results": {"notes": ["Aligned by the mean electrostatic potential, HSE06's valence-band top lies 0.91 eV below r²SCAN's, and its conduction-band bottom 0.35 eV above r²SCAN's, whose gap is 0.65 eV with the supercell's settings. Unless it is said below, a deep level stays put while those edges move, so its depth changes by that edge's shift.", "It isn't known whether the defect can turn negative.", "At a charge of +1, it has 8 O at 2.37 to 2.68 Å, where Sr had 8 O at 2.48 to 2.71 Å. At a charge of 0 the defect has the localised electron. 44% of its orbital is on one Pd, with 42% in all on four O nearby. The Pd's 6 bonds to O, of 2.01 to 2.09 Å, lengthen by between 0.00 and 0.14 Å.", "By these energies the crystal can't form from O₂ at 1000 K and 1 bar (−1.10 eV for O), so, of the growths that its competing phases allow, the one that needs the least of that gas is taken, whether or not it is the best. These energies put the crystal 63 meV per atom above its competing phases of other formulas, so it is taken as level with them, which narrows the chemical potentials' range or fixes them.", "The following capture's numbers are only for information, and aren't settled, since the energy of one of its two charges isn't. At a charge of 0 the defect can capture a hole from the valence-band top, which frees 1.40 eV. The atoms then move, by 2.1 amu^½ Å in mass-weighted distance, and give 0.56 eV to phonons, so the emission peaks at 0.84 eV. Of that relaxation, 0.17 eV is the correction for the cell's size, mostly for the ions' polarisation beyond it. The motion and its forces are only those within the cell. By the forces that set off that motion, the phonons' mean energy is 45 meV, and so the Huang–Rhys factor is 13. That makes the band 0.37 eV wide at half its height in the cold, and 0.44 eV at 300 K. The two states' parabolas cross 0.32 eV up, which is the classical barrier to capture without light. Any error in HSE06's gap passes into these energies.", "Where La has a partly filled d or f shell, its levels are less sure, since r²SCAN misplaces such a shell. At a charge of −1 the extra electrons spread widely from each of the search's usual starting structures that settled in PBEsol, whose conduction band lies too low. So four distorted starting structures were relaxed again at a k-point where that band lies 0.17 eV higher. None gave a settled structure with those electrons localised in the gap. A DX centre isn't ruled out.", "At a charge of 0 the electron is loosely trapped. In our tests such ones came out up to 1.1 eV deeper than in HSE06, so that charge's energy and levels aren't settled.", "These numbers aren't settled, and are only for information. With the Fermi level at the valence-band top, the formation energy came out at 0.20 eV at a charge of 0. A localised carrier's energy is from an orbital of the distorted cell without it, and moves with its band edge from r²SCAN to HSE06. Counted from the valence-band top, the runs put the level (+1/0) at 1.40 eV.", "With the Fermi level less than 1.20 eV above the valence-band top its energy is below zero, so it would form until it had pushed the Fermi level back. No growth is in equilibrium with so unstable a crystal. Its own atoms' chemical potentials are on average 0.06 eV higher than those that are used, and one element's may be many times that, which would shift the formation energies, but not the levels."], "on_the_method": {"known_error": "Twenty donors' levels were 0.15 eV from measured ones on average, but the seven deeper than 0.1 eV were 0.4 off and the worst 1.4; formation energies were 0.5 eV off for Schottky and Frenkel pairs, nearly all in halides, and a like calculation of neutral oxygen vacancies was 0.8 eV off."}}, "run_times": {"this_property": ["Our DFT code, r²SCAN single point (18 atoms, 81 k-points): 49 s on 4 vCPUs (Intel Xeon).", "Our DFT code, HSE06 single point with band energies (18 atoms, 80 k-points, bands at 4 k-points): 2.2 min on 16 vCPUs (AMD EPYC).", "Our DFT code, r²SCAN single point with band energies (18 atoms, 80 k-points, bands at 4 k-points): 23 s on 4 vCPUs (Intel Xeon).", "Our DFT code, r²SCAN DFPT Γ-point phonons, permittivity and Born charges with their ground state (18 atoms, 120 k-points, further k-points of its own for the field's response): 76 s on 16 vCPUs (AMD EPYC).", "pydefect, finite-size charge corrections, 17 runs: 2 to 3 s each on 4 vCPUs, summing to 39 s.", "Its runs, timed or not, include those on the perfect crystal, and any on an element, but not those behind its hull of competing phases."]}}